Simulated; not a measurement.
{"formula": "CoNi2Zn8", "space_group": "Immm", "property": "plasma frequency and Fermi velocity", "method": {"name": "r²SCAN", "program": "Our DFT code and BoltzTraP2 26.3.1", "known_error": "In our tests on 28 metals, its plasma frequencies missed the measured ones by 13% in the median and were mostly too high, most of all in the magnets Fe and FeSn, at 1.7 and 2.6 times the measured."}, "notes": ["BoltzTraP2 interpolated the bands from 1574 irreducible k-points. The sums over the Fermi surface are at 300 K, without spin–orbit coupling. The plasma frequency is Drude's, unscreened. All electrons are taken to have one mean free path λ, which isn't calculated. Correlations that make electrons heavier are left out.", "These are the figures of the magnetic order that is given, and can change much with that order.", "The remaining notes are on the crystal's structure and ground state.", "r²SCAN puts the magnetic metals Cr, Fe and Co too low in energy beside many of their compounds, so one that has been made can seem unstable, most of all where that element is among its competing phases.", "r²SCAN can give a metal moments that are too large, or that the real one lacks, and can choose the wrong order."], "values": {"plasma_frequency_eV": 4.23, "rms_fermi_velocity_1e5_m_per_s": 6.12, "resistivity_times_mean_free_path_1e-16_ohm_m2": 18.0, "lowest_plasma_frequency_eV": 2.83, "highest_plasma_frequency_eV": 5.24, "resistivity_times_mean_free_path_along_best_axis_1e-16_ohm_m2": 11.8, "resistivity_times_mean_free_path_along_worst_axis_1e-16_ohm_m2": 38.4}, "structure": {"cell": {"a": 3.953, "b": 6.491, "c": 11.065}, "sites": [["Co", "2a", 0, 0, 0], ["Ni", "4i", 0, 0, 0.2936], ["Zn", "4h", 0, 0.1915, 0.5], ["Zn", "4j", 0.5, 0, 0.1494], ["Zn", "8l", 0, 0.292, 0.1483]], "relaxed_in": "r²SCAN", "starting_structure": "a calculated one from the Alexandria database"}, "ground_state": {"method": "r²SCAN", "program": "our DFT code", "energy_above_hull_meV_per_atom": 58, "magnetic_order": "antiferromagnetic"}, "repeats": [{"of": "a sum over the Fermi surface", "report": ["Fermi surface at 300 K, on the structure that our DFT code relaxed, by BoltzTraP2 on VASP's bands in r²SCAN without spin–orbit coupling.", "The plasma frequency is 5.26 eV along a, 4.28 along b and 2.82 along c, with a root mean square of 4.24. The root-mean-square velocity is 6.16 × 10⁵ m/s. On its own k-mesh and at 300 K, this sum has 0.23 states per eV and atom at the Fermi level.", "With one mean free path for all electrons, the resistivity times that path is 11.8 × 10⁻¹⁶ Ω m² along a, 17.9 along b and 38.7 along c, with a harmonic mean of 18.0.", "Each run chooses its own uniform k-mesh, which here has 6,048 points, so part of any difference from another run may be the mesh's."], "run_times": {"this_calculation": ["BoltzTraP2, band interpolation and Boltzmann transport, 4 runs (22 atoms): from 5 s (20 bands, 82 irreducible k-points) to 23 s (22 bands, 1,574 irreducible k-points) on 4 vCPUs, summing to 43 s."]}}], "notes_on_the_results": {"notes": ["The plasma frequency is 5.24 eV along a, 4.27 along b and 2.83 along c, with a root mean square of 4.23. On their own k-mesh, these sums have 0.24 states per eV and atom at the Fermi level.", "The resistivity times λ is 11.8 × 10⁻¹⁶ Ω m² along a, 18.0 along b and 38.4 along c, with a harmonic mean of 18.0."]}, "run_times": {"this_property": ["Our DFT code, r²SCAN single point with band energies, 11 runs (22 atoms, 384 k-points, spin-polarised): from 74 s (bands at 82 k-points) to 2.9 min (bands at 320 k-points) on 16 vCPUs (AMD EPYC), summing to 21 min.", "BoltzTraP2, band interpolation and Boltzmann transport, 4 runs (22 atoms, 20 bands): from 6 s (82 irreducible k-points) to 18 s (1,574 irreducible k-points) on 4 vCPUs (AMD EPYC), summing to 40 s.", "Together these used 5.6 vCPU-hours."]}}